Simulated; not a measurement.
{"formula": "BiSbTe3", "space_group": "P2_1/m", "property": "electronic permittivity and Born charges", "method": {"name": "HSE06 perturbation theory, with the ions held, on the structure from r²SCAN+rVV10", "program": "dft", "known_error": "In our tests of HSE06 on 19 crystals without moments, the electronic permittivity was typically 2% from the measured one, and at worst 35% too low."}, "notes": ["The structure's stability wasn't tested in HSE06.", "The remaining notes are on the crystal's structure and ground state.", "The ground state's two gaps alone don't show whether spin–orbit coupling has inverted the bands.", "Without spin–orbit coupling, the gap in r²SCAN+rVV10 of a compound of Pb, Bi or Po can be far wider than the real one, as it is in PbTe and Bi₂Te₃.", "With spin–orbit coupling a gap in r²SCAN+rVV10 is usually too narrow, unless the bands are inverted, so it needn't be nearer the real one than the gap without."], "caution": "Some of these results are doubtful; see the notes after them.", "structure": {"cell": {"a": 7.435, "b": 4.305, "c": 11.295, "beta": 100.95}, "sites": [["Bi", "2e", 0.1388, 0.25, 0.1425], ["Sb", "2e", 0.2649, 0.25, 0.5002], ["Te", "2e", 0.5365, 0.25, 0.3373], ["Te", "2e", 0.7418, 0.25, 0.0193], ["Te", "2e", 0.9635, 0.25, 0.6655]], "relaxed_in": "r²SCAN+rVV10", "starting_structure": "a calculated one from the Alexandria database"}, "values": {"electronic_permittivity": null, "refractive_index": null, "principal_refractive_indices": null, "birefringence": null, "reflectance_below_the_gap": null, "electronic_polarisability_Å3_per_formula_unit": null, "electronic_permittivity_tensor": null, "born_charges_e": null}, "ground_state": {"method": "r²SCAN+rVV10", "program": "dft", "energy_above_hull_meV_per_atom": 40, "magnetic_order": "none"}, "notes_on_the_results": {"notes": ["The numbers that follow are only as calculated, and are too unsure to count as results. The response to a field didn't converge with the k-points of our usual mesh, and no finer one was run.", "Electronic permittivity ε∞, with the ions held: 20.68 along b, and from 14.72 to 18.17 in the plane of a and c, with a mean of 17.85. Well below the gap and above the vibrations, the mean gives a refractive index of 4.225, and the birefringence is 0.710.", "Born charges in e, as means over directions: Bi +5.65 (principal values +1.62, +6.56 and +8.76), Sb +6.30 (principal values +3.69, +6.82 and +8.38), Te1 −3.92 (principal values −5.23, −4.05 and −2.49), Te2 −2.92 (principal values −3.88, −3.84 and −1.04), Te3 −5.10 (principal values −7.05, −5.08 and −3.16).", "Where the gap without exact exchange is narrow or closed, as it is here, HSE06's electronic permittivity can be far off.", "Spin–orbit coupling more than halves the gap in r²SCAN+rVV10, so these values, which leave it out, may be far off.", "The remaining notes are on the crystal's structure and ground state.", "Another structure of this formula, one from the Materials Project in space group R3m, lies 34 meV per atom below the crystal."]}, "run_times": {"this_property": ["HSE06 single point (10 atoms, 24 k-points): 21 s on 16 vCPUs (AMD EPYC).", "HSE06 DFPT permittivity and Born charges with their ground state (10 atoms, 24 k-points): 12 min on 32 vCPUs (AMD EPYC).", "Together these used 6.5 vCPU-hours."]}}